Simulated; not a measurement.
{"formula": "KDy2Cl7", "space_group": "P2_1/c", "property": "lattice thermal conductivity", "of": {"temperature_K": 300}, "method": {"name": "the phonons' Boltzmann equation with three-phonon, four-phonon and isotope scattering, and wave-like tunnelling between branches, on forces from r²SCAN+rVV10", "program": "Our DFT code, phono3py 4.13 and FourPhonon 1.3, with our own scripts for the force constants", "known_error": "In our test of r²SCAN near 300 K on 7 crystals with such strongly damped phonons, it was typically a factor of 1.4 from the measured value, and mostly too low."}, "notes": ["The conductivity is a mean over directions, for the perfect lattice as it is at 0 K, whether or not that survives to this temperature.", "The force constants were fitted to the forces in 70 randomly displaced supercells, with Born charges found by perturbation theory in our DFT code with r²SCAN.", "The strongest bonds set the cubic forces' share, which says little of a loosely held atom.", "The carriers' medians are weighted by the heat that each mode carries, and that of the free path needn't be the product of the other two. These medians follow whichever modes still carry the heat, so more scattering can raise them.", "The carriers' speed along a direction is only its part that way, and the figures that name no direction are of the mean.", "Branches are counted from the lowest at each wavevector.", "The phonons' mesh has 175 wavevectors, and a listed mode's share of the heat is that of all its equivalent wavevectors together. The modes nearest Γ also stand for the longer waves that the mesh misses, so their shares, and those of the lowest frequencies, depend on the mesh. The four-phonon rates are sampled at random, so the lifetime and share of a mode that is scattered mostly that way can be far off.", "Tunnelling between branches is in the conductivity, and is left out of the shares of the heat and of the medians.", "The 4f levels of Dy, which scatter phonons and hold heat in a real crystal, are left out.", "An element's sites are numbered in the order in which the structure lists them.", "Wavevectors q are in the reciprocal axes of the conventional cell.", "Our tests of these vibrations against measurement had no crystal with a partly filled 4f shell in the core.", "The remaining notes are on the crystal's structure and ground state.", "Dy is calculated as trivalent, with its 4f electrons held in the core, so their moment and levels are left out. Its PAW file is pslibrary's, regenerated with an added f projector that was set by agreement with VASP.", "The gap in r²SCAN+rVV10 is usually too narrow, but the 4f levels that are left out, above all Pr's and Tb's, can really lie inside a wide gap, and make the real one narrower still."], "caution": "Some of these results are doubtful; see the notes after them.", "structure": {"cell": {"a": 6.82, "b": 12.525, "c": 12.459, "beta": 90.4}, "sites": [["K", "4e", 0.3018, 0.2089, 0.4591], ["Dy", "4e", 0.2097, 0.6614, 0.7532], ["Dy", "4e", 0.2872, 0.5363, 0.2626], ["Cl", "4e", 0.0153, 0.6713, 0.3349], ["Cl", "4e", 0.0627, 0.067, 0.6217], ["Cl", "4e", 0.0605, 0.0918, 0.8852], ["Cl", "4e", 0.2357, 0.6844, 0.0994], ["Cl", "4e", 0.4222, 0.5223, 0.8716], ["Cl", "4e", 0.4556, 0.5707, 0.6132], ["Cl", "4e", 0.5072, 0.7085, 0.3197]], "relaxed_in": "r²SCAN+rVV10", "starting_structure": "a measured one from the Crystallography Open Database"}, "values": {"conductivity_W_per_m_K": 0.54, "conductivity_by_axis_W_per_m_K": {"a": 0.72, "b": 0.61, "c": 0.3}, "isotopically_pure_conductivity_W_per_m_K": 0.54, "conductivity_in_100_nm_grains_W_per_m_K": 0.52, "conductivity_by_axis_within_one_100_nm_grain_W_per_m_K": {"a": 0.69, "b": 0.58, "c": 0.28}, "frequency_below_which_heat_is_carried_in_100_nm_grains_cm-1": {"50%": 32, "90%": 120}, "percent_of_heat_by_the_lowest_three_branches_in_100_nm_grains": 42, "lattice_thermal_diffusivity_mm2_per_s": 0.37, "isochoric_heat_capacity_MJ_per_m3_K": 1.47, "heat_carriers": {"median_free_path_nm": 4.1, "median_speed_km_per_s": 1.4, "median_lifetime_ps": 2.6, "percent_of_heat_capacity_that_carries_half_the_heat": 1.3}, "heat_carriers_along_the_best_direction": {"median_speed_km_per_s": 1.2, "median_lifetime_ps": 1.9, "percent_of_heat_capacity_that_carries_half_the_heat": 1.2}, "heat_carriers_along_the_worst_direction": {"median_speed_km_per_s": 0.98, "median_lifetime_ps": 5.6, "percent_of_heat_capacity_that_carries_half_the_heat": 0.2}, "frequency_below_which_heat_is_carried_cm-1": {"50%": 30, "90%": 111}, "percent_of_heat_by_frequency_cm-1": {"0 to 25": 39, "25 to 50": 34, "50 to 75": 13, "75 to 100": 3, "100 to 125": 2, "125 to 150": 1, "150 to 175": 1, "175 to 200": 1, "200 to 225": 2, "over 225": 4}, "percent_of_heat_by_branch": {"1": 19, "2": 19, "3": 8, "4": 5, "5": 3, "6": 3, "7 to 120": 43}, "modes_that_carry_the_most_heat": [{"branch": 2, "at": "q = (1/7, 0, 0)", "equivalent_wavevectors": 2, "frequency_cm-1": 13, "speed_km_per_s": 1.9, "lifetime_ps": 21, "percent_of_heat": 2.8}, {"branch": 1, "at": "q = (0, 1/5, 0)", "equivalent_wavevectors": 2, "frequency_cm-1": 7, "speed_km_per_s": 1.5, "lifetime_ps": 39, "percent_of_heat": 2.4}, {"branch": 2, "at": "q = (1/7, 1/5, 0)", "equivalent_wavevectors": 4, "frequency_cm-1": 18, "speed_km_per_s": 1.8, "lifetime_ps": 11, "percent_of_heat": 2.2}, {"branch": 2, "at": "q = (0, 1/5, 0)", "equivalent_wavevectors": 2, "frequency_cm-1": 9, "speed_km_per_s": 1.5, "lifetime_ps": 30, "percent_of_heat": 1.8}, {"branch": 1, "at": "q = (1/7, 0, 0)", "equivalent_wavevectors": 2, "frequency_cm-1": 5, "speed_km_per_s": 1.4, "lifetime_ps": 19, "percent_of_heat": 1.6}, {"branch": 3, "at": "q = (0, 0, 1/5)", "equivalent_wavevectors": 2, "frequency_cm-1": 13, "speed_km_per_s": 2.2, "lifetime_ps": 11, "percent_of_heat": 1.5}, {"branch": 2, "at": "q = (1/7, 0, 1/5)", "equivalent_wavevectors": 2, "frequency_cm-1": 14, "speed_km_per_s": 1.6, "lifetime_ps": 18, "percent_of_heat": 1.4}, {"branch": 1, "at": "q = (0, 1/5, 1/5)", "equivalent_wavevectors": 4, "frequency_cm-1": 9, "speed_km_per_s": 1.4, "lifetime_ps": 14, "percent_of_heat": 1.4}], "heat_capacity_weighted_anharmonic_linewidth_percent_of_frequency": 7.5, "cubic_forces_at_classical_thermal_displacements_percent_of_harmonic": 20, "four_phonon_percent_of_heat_carrying_phonons_scattering": 26, "tunnelling_percent_of_conductivity": 51}, "ground_state": {"method": "r²SCAN+rVV10", "program": "our DFT code", "energy_above_hull_meV_per_atom": 0, "magnetic_order_without_4f_moments": "none"}, "notes_on_the_results": {"notes": ["The conductivity would be 23% higher without four-phonon scattering, and unchanged in the relaxation-time approximation.", "Our own correction for the longest sound waves, which phono3py's mesh samples poorly, gives 6% of the conductivity.", "The grains' walls are taken to scatter every phonon. The conductivity in grains includes 0.28 W/(m K) of tunnelling, which was calculated again with the walls' scattering added to the modes' widths. The values by axis within one grain include tunnelling.", "Tunnelling isn't calculated again for the mean values without four-phonon scattering and with one isotope of each element, but is held at 0.28 W/(m K).", "By the fitted force constants, the lowest optical mode at Γ is 16 cm⁻¹, moving the atoms mostly along a, with 50% of its kinetic energy on Cl (16% on Cl1 and 12% on Cl7) and 49% on Dy (27% on Dy2 and 22% on Dy1); and the lowest mode of the waves that double the cell, at q = (0, 0, 1/2), is 8 cm⁻¹, with 53% of its kinetic energy on Dy (27% on Dy2 and 26% on Dy1) and 42% on Cl. Under 40 cm⁻¹ the fit can be off by tens of cm⁻¹, and can hide a weak instability. A mode can be low because its atoms are heavy, so these shares needn't show which atom is held most loosely.", "At 300 K its phonons are strongly damped. Heat then also shifts their frequencies, which is left out, and can change the value by a third or more.", "In its harmonic spectrum, by frozen waves, a mode at Γ or on the zone's boundary is too soft, beside the calculation's noise, to be sure of its frequency or that it's real.", "The remaining notes are on the crystal's structure and ground state.", "The crystal's relaxation moved far from the starting structure."]}, "run_times": {"this_property": ["Drawing of randomly displaced supercells: 4 s on 4 vCPUs (Intel Xeon).", "Our DFT code, r²SCAN+rVV10 single point, 74 runs: from 15 s (120 atoms, 1 k-point) to 2.0 min (200 atoms, 2 k-points) on 16 vCPUs (Intel Xeon), summing to 58 min.", "Our DFT code, r²SCAN DFPT permittivity and Born charges with their ground state (40 atoms, 8 k-points, 48-point k-mesh for the field's response in a reduced basis): 13 min on 16 vCPUs (Intel Xeon).", "phono3py and FourPhonon, phonon Boltzmann transport with three-phonon scattering and randomly sampled four-phonon processes, after a fit of force constants to given forces (40 atoms, 175 three-phonon q-points): 19 min on 16 vCPUs (Intel Xeon).", "Together these used 24 vCPU-hours."]}}